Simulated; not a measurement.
{"formula": "RbPb", "space_group": "I4_1/acd", "property": "elastic stiffness", "method": {"name": "r²SCAN, from the stresses under strains of about 1% with the atoms relaxed, at 0 K", "program": "dft", "known_error": "In our tests of r²SCAN on semiconductors and insulators without moments, the bulk modulus was typically 6% from the measured one (167 crystals), and the shear modulus 4%, mostly too high (57)."}, "notes": ["The constants are the independent ones, in Voigt's notation, with x along a and y in the plane of a and b.", "The first three moduli are a polycrystal's, as Hill's means of Reuss's and Voigt's bounds, and they give the sound speeds and the Debye temperature. The hydrostatic bulk modulus is a single crystal's, in the limit of zero pressure. The minimum conductivity is Cahill's estimate of what vibrations alone would carry in the same solid fully disordered, at high temperature, and isn't the crystal's.", "An elastically stable crystal can still have unstable vibrations.", "The values leave out spin–orbit coupling."], "caution": "The crystal's structure or ground state is in some doubt; see the notes after the results.", "values": {"bulk_modulus_GPa": 11.7, "shear_modulus_GPa": 7.0, "young_modulus_GPa": 17.5, "poisson_ratio": 0.25, "elastically_stable": true, "elastic_constants_GPa": {"C11": 18.1, "C12": 8.3, "C13": 7.2, "C33": 23.5, "C44": 7.6, "C66": 8.0}, "density_g_per_cm3": 5.49, "hydrostatic_bulk_modulus_GPa": 11.7, "bulk_modulus_bounds_GPa": [11.7, 11.7], "shear_modulus_bounds_GPa": [6.9, 7.1], "universal_anisotropy_index": 0.17, "bulk_over_shear_modulus": 1.67, "young_moduli_along_x_y_z_GPa": [13.6, 13.6, 19.6], "linear_compressibilities_along_x_y_z_per_TPa": [31.5, 31.5, 23.2], "longitudinal_sound_speed_km_per_s": 1.95, "transverse_sound_speed_km_per_s": 1.13, "mean_sound_speed_km_per_s": 1.25, "debye_temperature_K": 105, "minimum_lattice_thermal_conductivity_W_per_m_K": 0.19}, "structure": {"origin_choice": 2, "cell": {"a": 12.009, "c": 19.638}, "sites": [["Rb", "16e", 0.1363, 0, 0.25], ["Rb", "16f", 0.1215, 0.3715, 0.125], ["Pb", "32g", 0.062, 0.1365, 0.4313]], "relaxed_in": "r²SCAN", "starting_structure": "a measured one from the Crystallography Open Database"}, "ground_state": {"method": "r²SCAN", "program": "dft", "energy_above_hull_meV_per_atom": 0, "magnetic_order": "none"}, "notes_on_the_results": {"notes": ["The remaining notes are on the crystal's structure and ground state.", "Spin–orbit coupling narrows the gap in r²SCAN little, if at all. In our tests on such compounds of Pb, Bi or Po, that gap was typically 20 to 30% narrower than HSE06's, which may itself be too wide."]}, "run_times": {"this_property": ["r²SCAN relaxation in a fixed cell for the elastic constants, 5 runs (32 atoms, 75 k-points): from 23 s (1 step) to 1.7 min (4 steps) on 16 vCPUs (AMD EPYC), summing to 5.3 min."]}}